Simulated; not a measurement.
{"formula": "Bi2CoRuO8", "space_group": "Cmmm", "property": "altermagnetism and spin splitting", "method": {"name": "r²SCAN+U (U = 2.3 eV on Co)", "program": "dft", "known_error": "Its classing of a given order agreed with a second analysis for all 137 antiferromagnets in our tests, so it is as sure as the calculated order and structure."}, "notes": ["The values leave out spin–orbit coupling.", "The remaining notes are on the crystal's structure and ground state.", "The magnetic orders were compared without spin–orbit coupling, which is strong on Ru, and can change which is lowest.", "r²SCAN+U can choose the wrong magnetic order, or give one to a crystal that really has none."], "caution": "The crystal's structure or ground state is in some doubt; see the notes after the results.", "structure": {"cell": {"a": 6.673, "b": 6.637, "c": 6.667}, "sites": [["Bi", "4k", 0, 0, 0.247], ["Co", "2b", 0.5, 0, 0], ["Ru", "2c", 0.5, 0, 0.5], ["O", "4g", 0.2044, 0, 0], ["O", "4h", 0.2072, 0, 0.5], ["O", "8n", 0, 0.3181, 0.2653]], "relaxed_in": "r²SCAN+U (U = 2.3 eV on Co)", "starting_structure": "a calculated one from the Alexandria database"}, "values": {"is_altermagnet": false, "largest_spin_moment_within_a_sphere_μB": 2.51}, "ground_state": {"method": "r²SCAN+U", "program": "dft", "energy_above_hull_meV_per_atom": 76, "magnetic_order": "antiferromagnetic"}, "notes_on_the_results": {"notes": ["In the calculated order, spins are opposed in all of the Co–Ru pairs at 3.33 Å and in half of the Co–Co pairs at 4.71 Å. The real crystal's pattern can be another.", "It isn't an altermagnet, since a translation takes one spin's atoms to the other's, which makes the two spins' bands the same at every k-point. None of the orders that were searched is one.", "The remaining notes are on the crystal's structure and ground state.", "In its magnetic order, a distortion shifts atoms by up to 0.03 Å, which is averaged out in the structure that is given.", "The crystal has moments on Ru, which has no U, and in our tests on such compounds so narrow a gap in r²SCAN+U was typically a seventh of HSE06's."]}}